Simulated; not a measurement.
{"formula": "La2AgSbS5", "space_group": "Cmc2_1", "property": "electric field gradients and quadrupole couplings", "method": {"name": "r²SCAN", "program": "dft", "known_error": "In our tests on 74 crystals, 83 quadrupole couplings of various elements lay typically 10% from the measured ones, and within 25% four times in five, though small ones can be far off."}, "notes": ["The gradients are for atoms at rest. Vzz is the tensor's principal value of largest size. A coupling is the size of eQVzz/h, for the isotope's tabulated quadrupole moment Q (Stone, IAEA, INDC(NDS)-0833, 2021). A site's number counts its element's sites in the structure's order.", "Spin–orbit coupling is left out, which can move the gradients at and beside Sb. In our tests it moved some heavy elements' by next to nothing, and Bi's in Bi₂Se₃ by over half.", "The remaining notes are on the crystal's structure and ground state.", "r²SCAN puts Cu's and Ag's filled d levels too high, so such a compound's gap is typically 0.6 to 1.1 eV too narrow, and can close."], "structure": {"cell": {"a": 4.101, "b": 17.599, "c": 11.69}, "sites": [["Ag", "4a", 0, 0.2243, 0], ["La", "4a", 0, 0.1148, 0.3344], ["La", "4a", 0, 0.1342, 0.7137], ["Sb", "4a", 0, 0.4143, 0.5187], ["S", "4a", 0, 0.021, 0.1103], ["S", "4a", 0, 0.289, 0.36], ["S", "4a", 0, 0.3111, 0.693], ["S", "4a", 0, 0.3646, 0.031], ["S", "4a", 0, 0.4837, 0.3191]], "relaxed_in": "r²SCAN", "starting_structure": "a calculated one from the Alexandria database"}, "values": {"sites": {"Ag": {"Vzz_1e21_V_per_m2": 6.51, "asymmetry": 0.57}, "La1": {"Vzz_1e21_V_per_m2": -3.43, "asymmetry": 0.5, "isotope": "139La", "quadrupole_coupling_size_MHz": 17.1, "highest_NQR_line_MHz": 3.57}, "La2": {"Vzz_1e21_V_per_m2": 7.98, "asymmetry": 0.13, "isotope": "139La", "quadrupole_coupling_size_MHz": 39.7, "highest_NQR_line_MHz": 8.5}, "Sb": {"Vzz_1e21_V_per_m2": -3.13, "asymmetry": 0.53, "Vzz_axis": "towards a neighbouring S", "isotope": "121Sb", "quadrupole_coupling_size_MHz": 41.1, "highest_NQR_line_MHz": 11.7}, "S1": {"Vzz_1e21_V_per_m2": -9.82, "asymmetry": 0.76, "isotope": "33S", "quadrupole_coupling_size_MHz": 16.5, "highest_NQR_line_MHz": 8.99}, "S2": {"Vzz_1e21_V_per_m2": -5.43, "asymmetry": 0.19, "isotope": "33S", "quadrupole_coupling_size_MHz": 9.11, "highest_NQR_line_MHz": 4.58}, "S3": {"Vzz_1e21_V_per_m2": 3.4, "asymmetry": 0.18, "isotope": "33S", "quadrupole_coupling_size_MHz": 5.71, "highest_NQR_line_MHz": 2.87}, "S4": {"Vzz_1e21_V_per_m2": 1.15, "asymmetry": 0.4, "isotope": "33S", "quadrupole_coupling_size_MHz": 1.92, "highest_NQR_line_MHz": 0.987}, "S5": {"Vzz_1e21_V_per_m2": 4.53, "asymmetry": 0.23, "isotope": "33S", "quadrupole_coupling_size_MHz": 7.61, "highest_NQR_line_MHz": 3.84}}}, "ground_state": {"method": "r²SCAN", "program": "dft", "energy_above_hull_meV_per_atom": 95, "magnetic_order": "none"}, "notes_on_the_results": {"notes": ["By Löwdin's projections, Sb's p orbital along the axis of Vzz holds 0.80 electrons, and the two across it 0.79 each on average. These counts move charge from anions to cations, so they compare only between sites with like neighbours, and to about 0.03 electron. In our tests an imbalance of under 0.2 electron followed the gradient poorly."]}, "run_times": {"this_property": ["r²SCAN single point with electric field gradients (18 atoms, 120 k-points): 36 s on 4 vCPUs (AMD EPYC).", "r²SCAN single point (18 atoms, 120 k-points): 70 s on 4 vCPUs (AMD EPYC).", "Together these used 7.1 vCPU-minutes."]}}